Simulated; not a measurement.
{"formula": "BaAg2MgF6", "space_group": "P2_1/c", "property": "lattice thermal conductivity", "of": {"temperature_K": 300}, "method": {"name": "harmonic phonons by finite displacements in r²SCAN", "program": "Our DFT code for the forces and phonopy 4.13 for the interpolation, with our own scripts for the force constants and sums", "known_error": "In our tests of r²SCAN, 11 of 136 crystals with a measured structure had an imaginary mode, and in 7 crystals whose lowest mode was at 20i to 73i cm⁻¹, VASP's lay within 9 cm⁻¹ of it."}, "notes": ["Wavevectors q are in the reciprocal axes of the conventional cell.", "The remaining notes are on the crystal's structure and ground state.", "r²SCAN puts Cu's and Ag's filled d levels too high, so such a compound's gap is typically 1 to 2 eV too narrow, and can close."], "caution": "Some of these results are doubtful; see the notes after them.", "structure": {"cell": {"a": 5.823, "b": 6.224, "c": 10.258, "beta": 125.16}, "sites": [["Ag", "4e", 0.2503, 0.045, 0.7374], ["Ba", "2a", 0, 0, 0], ["Mg", "2d", 0.5, 0, 0.5], ["F", "4e", 0.1666, 0.1056, 0.2892], ["F", "4e", 0.2499, 0.6509, 0.0376], ["F", "4e", 0.4542, 0.2371, 0.1005]], "relaxed_in": "r²SCAN", "starting_structure": "a calculated one from the Alexandria database"}, "values": {"conductivity_W_per_m_K": null}, "ground_state": {"method": "r²SCAN", "program": "our DFT code", "energy_above_hull_meV_per_atom": 77, "magnetic_order": "none"}, "notes_on_the_results": {"notes": ["No conductivity was calculated, since the Boltzmann equation needs every phonon to be real.", "There are imaginary modes at 3 of the 8 wavevectors that were calculated. The lowest calculated mode is 50i cm⁻¹ at q = (1/2, 0, 0). It has 43% of its kinetic energy on Ba, 39% on F and 18% on Ag. F moves furthest. So the crystal would distort at 0 K, unless zero-point motion prevents it. Heat can make such a structure stable, which harmonic phonons can't show."]}, "run_times": {"this_property": ["Our DFT code, r²SCAN single point (20 atoms, 64 k-points): 34 s on 4 vCPUs (Intel Xeon).", "Our DFT code, r²SCAN single point, 144 runs: from 9 s (20 atoms, 64 k-points) to 91 s (40 atoms, 32 k-points) on 16 vCPUs, summing to 68 min.", "Our DFT code, r²SCAN DFPT permittivity and Born charges with their ground state (20 atoms, 60 k-points, further k-points of its own for the field's response): 46 s on 16 vCPUs (AMD EPYC).", "phonopy, phonon spectrum and thermal properties from given force constants (20 atoms): 13 s on 4 vCPUs (Intel Xeon).", "phonopy, phonon density of states from given force constants (20 atoms): 4 s on 4 vCPUs (Intel Xeon).", "Together these used 18 vCPU-hours."]}}